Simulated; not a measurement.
{"film": "amorphous In–Ga oxide (In:Ga = 1:5)", "defect": "an added H₂ molecule", "series": "H₂ molecules in amorphous In–Ga oxide (In:Ga = 1:5), from site to site", "method": "Plane-wave PAW DFT in our DFT code, at the one k-point (¼, ¼, ¼) and at the film's own fixed lattice. r²SCAN found the structures, with the middle of a smooth cutoff at 330 eV in the searches and then at 540 eV. HSE06, DD-PBE0 and HISS are single points at those structures, at 510 eV. DD-PBE0 has 1/ε∞ = 0.298 of exact exchange, by the film's calculated ε∞, and HISS is a double range-separated hybrid. An even number of electrons was relaxed without spin, and then tested for a lower magnetic state in r²SCAN, but in the hybrids only at saddles with a narrow gap. \"HSE06, relaxed\" is no single point, but has each structure converged again in HSE06. At each charge DFT relaxed starting structures about the site, and for a full shell that stayed there a learned potential proposed more. The lowest form at the site was taken, which needn't be the lowest in the cell. Where hops were searched, it then settled, step by step, into any lower minimum that it reaches with its electrons kept, either over less than 0.2 eV or, if that minimum is no hop away, by a way no higher than its lowest hop. Values are for the settled form unless they say otherwise. Only intact H₂ was searched, and a split pair may lie lower. Its turning is treated as a harmonic vibration, which is crude in a wide void. A formation energy has the Fermi level at the conduction edge, counts O from ½O₂ and H from ½H₂ at rest, and has Kumagai and Oba's correction for a charge's images. A level (q/q′) is the Fermi level at which those charges tie. Levels are counted from the same method's conduction edge in the perfect cell, with its atoms at rest, so a negative one is in the gap and a positive one in the band. That edge is at Γ, from a 2×2×2 mesh. Electrons that spread over more than a quarter of the atoms are the band's, and give no value. Atoms' shares and charges, lengths and harmonic wavenumbers are r²SCAN's. A free energy adds the ideal gas and three modes for each atom that comes or goes, and no other change in the film's vibrations or edges. To see whether the glass itself had relaxed, each full shell's form was undone, with any missing O put back in the best of up to 25 holes. A form one hop away wasn't, and may include such a gain. It's the end of one of the lowest few hops, and others may end lower. In, Ga and Zn count as bonded to O within 2.65, 2.35 and 2.5 Å, and to H within 2.45, 2.2 and 2.25. A bond to O is broken or made if it passes that by 0.15 Å on both sides. Coordinates are in Å from the O, the vacant site, the H or the middle of two H.", "film's_making": "The film is modelled by 8 cubic, periodic and stoichiometric cells of 180 atoms, with no surface and no hydrogen of their own. A learned potential cooled each from a melt, at 10 K/ps from 1,900 to 700 K, at no pressure. r²SCAN relaxed the cells to zero pressure, though a cube keeps a shear stress of about 1 GPa, and aged them: it put a vacancy (neutral, and +2) or a proton at each O, or a hydride beside each metal atom, relaxed, undid that and relaxed again, and kept any form that was over 0.04 eV lower with no O–O or metal–metal bond. A wider search can still find lower ones. A sputtered or ALD film isn't made so, and its structure may differ.", "known_errors": "At 34 sites r²SCAN's search was repeated with twice the effort and another seed. Of their 60 forms, 49 kept their energy within 0.05 eV. Seven came out lower, by up to 0.4 eV (about 30% of r²SCAN's gap), and four higher, by up to 0.75. Forms in five compositions were relaxed again in cells eight times as large, in r²SCAN at the lower cutoff and with no new search. Some bare vacancies then gave their electrons to the band, and fell by 0.4 to 1.5 eV (30% of r²SCAN's gap or more), so the small cell can hold forms that a film wouldn't. They were all three neutral ones whose filled level lay within 0.3 eV of the conduction edge, three of 13 from there to 0.7, and seven of nine at +1 within 0.6, but none of 13 deeper forms. With electrons kept at the defect, 39 levels moved by 0.05 eV (root mean square; 4% of that gap), and 81 formation energies by 0.06, but 20 others, in which more than five atoms move over 0.5 Å, by 0.18 (15%). At the same structures, 16 r²SCAN levels differed in VASP by 0.04 eV, and 40 formation energies by 0.07 (root mean squares; 3 and 5% of the gap). From each method's conduction edge, 29 levels lay on average 0.57 eV higher in r²SCAN than in the RPA with G₀W₀'s edge, and 0.40 higher in HSE06 (19 and 14% of G₀W₀'s gap). DD-PBE0's and HISS's differed from the RPA's by 2 and 5% of it (root mean squares), though their gaps are 17% wider.", "lab_check": "We found no measured energy of H₂ in such a film, so that is unchecked. In crystalline ZnO, r²SCAN's harmonic H–H stretch was 1.4% under the one that measured lines imply.", "cell": {"atoms": "In12 Ga60 O108", "side_Å": 13.13, "film's_density_g/cm³": 5.5}, "site": "cell 6, site 125, an O that was chosen beside its cell's widest void", "cell's_gap_eV": {"r²SCAN": 1.68, "HSE06": 2.79, "DD-PBE0": 3.98, "HISS": 3.78, "HSE06, relaxed": 2.84}, "charges": [{"charge": "0", "starting_structures": "33, of which 2 went to another place or bonding", "hydrogen_is": "H₂", "hydrogen": [{"nearest_O_Å": 2.326, "other_H_Å": 0.744, "Bader_charge_e": -0.03}, {"nearest_O_Å": 2.345, "other_H_Å": 0.744, "Bader_charge_e": 0.02}], "from_the_chosen_site_Å": 2.56, "film's_change": {"furthest_move": "O by 0.08 Å"}, "atoms_within_3.5_Å_xyz": "H -0.30 0.11 -0.20; H 0.30 -0.11 0.20; O -2.40 1.10 -0.05; O 2.57 0.35 0.53; O 1.06 -2.40 0.58; Ga -0.18 -2.77 -0.62; Ga -2.09 1.05 1.81; O -1.76 -2.38 0.28; O -0.26 -1.91 -2.28; O -0.14 2.99 -0.93; O -0.72 2.20 2.13; Ga -1.85 2.51 -1.20; Ga 3.21 -0.43 -1.01; O 2.25 -0.21 -2.53; O -2.10 -0.55 2.70", "H's_wavenumbers_cm⁻¹": [4368, 503, 440, 337, 307, 139], "formation_energy_eV": {"r²SCAN": 0.08, "HSE06": 0.17, "DD-PBE0": 0.16, "HISS": 0.12, "HSE06, relaxed": 0.17}, "to_add_for_a_free_energy_eV": {"for its H, against 0.05 bar of H₂": {"100 °C": 0.55, "250 °C": 0.75, "400 °C": 0.94}}}], "note_on_the_runs": "A run of rough relaxations has up to four, with the time of all and the steps of the longest.", "run_times": ["rough r²SCAN relaxations of a search, in our DFT code, 11 runs (180 to 182 atoms): 77 to 2,909 s each on 4 vCPUs (AMD EPYC, Intel Xeon).", "relaxations with a learned potential, and not DFT (182 atoms): 9 s on one shared H100.", "r²SCAN relaxation and single point, in our DFT code (182 atoms): 17 s on one H100.", "single points in HSE06, DD-PBE0, HISS, with the search for lower states, in our DFT code, 2 runs (180 to 182 atoms): 42 to 56 s each on one H100.", "HSE06 relaxation and single point, in our DFT code, 2 runs (180 to 182 atoms): 25 s each on one H100.", "r²SCAN force constants by finite differences, in our DFT code (182 atoms): 694 s on 8 vCPUs (AMD EPYC 9755).", "the molecule H₂ in each method, in our DFT code (2 atoms): 52 s on one H200.", "r²SCAN relaxation and single point, in our DFT code (180 atoms): 288 s on 8 vCPUs (Intel Xeon).", "single points in r²SCAN, HSE06, DD-PBE0, HISS, with the search for lower states, in our DFT code (180 atoms): 153 s on one H100.", "single points in HSE06, with the search for lower states, in our DFT code (180 atoms): 43 s on one H100."]}